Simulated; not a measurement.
{"formula": "Ag2Ni2AsO6", "space_group": "C2/m", "property": "magnetic moments under pressure", "method": {"name": "r²SCAN+U (U = 2.4 eV on Ni), from cells of slightly less and more volume with the shape and atoms relaxed, at 0 K", "program": "dft", "known_error": "In our tests of r²SCAN on three strongly magnetic metals, the net moment's fall with pressure was within 12% of the measured one in two of them, but three times too small in YFe₂, and in 29 crystals whose d ln m/d ln V was 1 or more, another meta-GGA found no magnetic order in half, and typically differed by a factor of two in the rest."}, "notes": ["The remaining notes are on the crystal's structure and ground state.", "r²SCAN+U can choose the wrong magnetic order, or give one to a crystal that really has none."], "caution": "Some of these results are doubtful; see the notes after them.", "values": {"log_moment_slope_with_log_volume": -0.81, "hydrostatic_bulk_modulus_GPa": 51.3}, "structure": {"cell": {"a": 5.047, "b": 8.85, "c": 5.951, "beta": 90.41}, "sites": [["Ag", "4g", 0, 0.1592, 0], ["Ni", "4h", 0, 0.3362, 0.5], ["As", "2c", 0, 0, 0.5], ["O", "4i", 0.2995, 0, 0.6684], ["O", "8j", 0.1524, 0.1544, 0.3296]], "relaxed_in": "r²SCAN+U (U = 2.4 eV on Ni)", "starting_structure": "a calculated one from the Alexandria database"}, "ground_state": {"method": "r²SCAN+U", "program": "dft", "energy_above_hull_meV_per_atom": 30, "magnetic_order": "ferromagnetic", "kind_of_order_is_decided_in_this_method": false}, "notes_on_the_results": {"notes": ["With 2% less and more volume (steps of 0.02 in ln V), and the shape and atoms relaxed, in the same magnetic order, the pressure changes by +1.04 and −1.01 GPa, which is a bulk modulus of 51.3 GPa. Each 1% of volume changes a by 0.05%, b by 0.15% and c by 0.82%, and the angles too.", "The integral of the spin density's size, which is 0.35 μB per atom, changes by +1.70% when squeezed and by −1.53% when stretched, so d ln m/d ln V is −0.81. The net moment doesn't change.", "Its elastic constants didn't settle whether the structure is mechanically stable, and these results are for it with its symmetry kept.", "The remaining notes are on the crystal's structure and ground state.", "The magnetic order is undecided, since the lowest states are too close to rank with confidence.", "The ground state's Fermi level lies about 0.6 eV below a gap of about 1.3 eV, with 1 hole between them for every 11 atoms.", "The crystal comes out as a metal with its U, which suits insulators: a U favours moments, and an order of charges or orbitals that would open a gap can be missed."]}, "run_times": {"this_property": ["r²SCAN+U relaxation in a fixed cell, 9 runs (11 atoms, 700 k-points, spin-polarised): from 57 s (4 steps) to 1.9 min (2 steps) on 16 vCPUs (Intel Xeon), summing to 13 min."]}}